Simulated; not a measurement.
{"title": "Dissociative adsorption, on Ru(0001), with a quarter layer of O in hcp hollows (2×2): TiCl₄ dissociates at its bond to Cl", "sort": "dissociative adsorption", "process": "Steps of this sort occur in chemical vapour and atomic layer deposition. These molecules and this surface are one of many combinations that were calculated for comparison, and need not be a working process.", "equation": "TiCl₄ → TiCl₃* + Cl*", "notation": "A star marks what is bound to the surface.", "surface": "Ru(0001), with a quarter layer of O in hcp hollows (2×2)", "molecules": ["TiCl₄, titanium tetrachloride"], "series": [{"series": "on several surfaces: TiCl₄ dissociates at its bond to Cl", "what_changes": "the surface", "here": "Ru(0001), with a quarter layer of O in hcp hollows (2×2)"}, {"series": "on Ru(0001), with a quarter layer of O in hcp hollows (2×2): MCl₄ dissociates at its bond to Cl", "what_changes": "the central atom M", "here": "Ti"}, {"series": "on Ru(0001), with a quarter layer of O in hcp hollows (2×2): TiL₄ dissociates at its bond to L", "what_changes": "the ligand L", "here": "Cl"}], "method": {"slab": "The slab was cut from the bulk crystal, with 4 atomic layers. The lowest 2 are held at the bulk's places. The cell has r²SCAN+rVV10's own lattice constants. For this record DFT relaxed all but the 32 held atoms of the slab's 68 (Ru₆₄O₄), in a periodic cell of 10.79 by 10.79 Å at 120° (1.01 nm²) that is 25 Å high.", "dft": "Plane-wave PAW DFT in our DFT code, with a cutoff of 540 eV (around which the plane waves fade out), a 3×3 mesh of k-points shifted from Γ by 0.5 and 0.5 of a step, Gaussian smearing of 0.2 eV and a dipole correction. Each gas is one molecule in a box, at the same cutoff. Structures were converged on r²SCAN+rVV10's own forces, to 0.03 eV/Å unless a doubt says otherwise, by our optimiser, in which a learned potential only chooses the next point. Each energy is then a single point with a search for lower electronic states, magnetic ones included. The values in rev-vdW-DF2 and RPBE are such single points on r²SCAN+rVV10's structures, and not those methods' own minima or saddles. RPBE has no dispersion term, so can put a state that dispersion binds, as it does a large adsorbed molecule, far too high.", "search": "Paths were searched with the potential PET-MAD (PET-MAD-S 1.6, learned from r²SCAN without spin), with D3(BJ) added. From 18 choices of reacting atoms it relaxed 214 poses with the bonds half made, tried to climb from 34 of them to saddles, and drove the bonds from 20 other starts, and found 29 paths, repeats included. The choices were of these sorts: with the molecule's Ti brought to an O atom bonded to three Ru, and its Cl to a Ru atom bonded to nine Ru; with the molecule's Ti brought to an O atom bonded to three Ru, and its Cl to a Ru atom bonded to one O and nine Ru; over one Ru atom; with the molecule's Ti brought to a Ru atom bonded to one O and nine Ru, and its Cl to a Ru atom bonded to nine Ru; with the molecule's Ti brought to a Ru atom bonded to nine Ru, and its Cl to a Ru atom bonded to one O and nine Ru; with the molecule's Ti brought to a Ru atom bonded to one O and nine Ru, and its Cl to a Ru atom bonded to one O and nine Ru; with only the ligand brought to a Ru atom bonded to nine Ru. A second learned potential made 157 further searches for saddles and relaxed 200 poses of the adsorbed gas. 10 of the lowest paths were then tried in DFT. The record gives one that runs downhill from the gas if there is one, and otherwise the lowest, preferring those without side reactions. Each saddle has a negative curvature in DFT, and was followed down on both sides. A lower path, or another reaction altogether, may exist. Any barrier between the gas and the path's start wasn't searched for in DFT.", "zero_point_terms": "They are harmonic, from the vibrations of 7 atoms at and around the reacting bonds, with all the others held. Each is for r²SCAN+rVV10's own states, and needn't suit a method whose value is between others."}, "known_errors": ["This sort of step missed our check against measurements. Against 10 barriers from the gas to the dissociation of H₂, CH₄ and NH₃ on elemental metals, derived from experiments, r²SCAN+rVV10 was off by 0.34 eV on average (55% of their mean size), and too low in 9. Of 24 differences over 0.3 eV between those cases, r²SCAN+rVV10 had the right sign in 24, and was off by 0.26 eV (35%) on average. Most of the references are for a rigid face, where ours relaxes. That of H₂ on Ru is on the way in from the gas, where ours is a later saddle. No precursor was checked.", "In 97 random steps of this kind, searched with one potential, a second search with twice the tries found a path more than 0.1 eV lower, or one with no barrier, in 16, where barriers averaged 0.9 eV. Three slower ones hadn't ended, and neither search can find a mechanism that wasn't among its routes.", "On our structures, mostly of non-metals, VASP's single points repeated 133 of r²SCAN+rVV10's barriers to 0.008 eV on average (1% of their mean size), and 159 reaction energies to 0.012 eV (1%). A finer k-mesh moved such values by under 0.01 eV on average (under 1%), and by 0.17 eV at most.", "Energies are electronic ones, extrapolated to no smearing, with no zero-point, thermal or entropy terms and no spin–orbit coupling. They hold for this slab and coverage, and the slab's size wasn't varied for this case."], "doubts": ["Some of these results are doubtful; see the notes after them."], "reacting_bonds": {"site_and_mechanism": "with the molecule's Ti brought to a Ru atom bonded to one O and nine Ru, and its Cl to a Ru atom bonded to one O and nine Ru (as the search began, since a pair that it drew together doesn't meet on the path)", "bonds_to_break": ["Ti69–Cl71"], "pairs_that_the_search_drew_together": ["Ti69–Ru52", "Cl71–Ru53"]}, "outcome": "One saddle was found on the path.", "values": [{"quantity": "barrier", "definition": "The energy of the saddle less that of the path's start.", "eV": {"r²SCAN+rVV10": 0.3, "rev-vdW-DF2": 0.3, "RPBE": 0.3}, "agreement": "The slab's 2 methods with dispersion span 0.00 eV, or 0% of r²SCAN+rVV10's value.", "zero_point_term_to_add_eV": {"r²SCAN+rVV10": 0.0}}, {"quantity": "saddle's energy from the gas", "definition": "The energy of the saddle less that of the reactants apart. It's negative where the saddle lies below the gas's level.", "eV": {"r²SCAN+rVV10": -2.53, "rev-vdW-DF2": -2.06, "RPBE": -0.09}, "agreement": "The slab's 2 methods with dispersion agree on the sign, and span 0.47 eV, or 19% of r²SCAN+rVV10's value. RPBE, without dispersion, has the same sign as r²SCAN+rVV10.", "zero_point_term_to_add_eV": {"r²SCAN+rVV10": 0.01}}, {"quantity": "reverse barrier", "definition": "The energy of the saddle less that of the path's end.", "eV": {"r²SCAN+rVV10": 0.14, "rev-vdW-DF2": 0.1, "RPBE": 0.04}, "agreement": "The slab's 2 methods with dispersion span 0.04 eV, or 29% of r²SCAN+rVV10's value.", "zero_point_term_to_add_eV": {"r²SCAN+rVV10": -0.01}}, {"quantity": "adsorption energy", "definition": "The energy of the path's start less that of the reactants apart. It's negative where the gas binds, before it reacts. Only places near the reacting sites were searched.", "eV": {"r²SCAN+rVV10": -2.84, "rev-vdW-DF2": -2.35, "RPBE": -0.39}, "agreement": "The slab's 2 methods with dispersion agree on the sign, and span 0.49 eV, or 17% of r²SCAN+rVV10's value. RPBE, without dispersion, has the same sign as r²SCAN+rVV10.", "zero_point_term_to_add_eV": {"r²SCAN+rVV10": 0.01}}, {"quantity": "reaction energy", "definition": "The energy of the path's end less that of the reactants apart. It's negative where the step releases energy. The product is the minimum in which this path ends, and may not be the lowest.", "eV": {"r²SCAN+rVV10": -2.67, "rev-vdW-DF2": -2.16, "RPBE": -0.13}, "agreement": "The slab's 2 methods with dispersion agree on the sign, and span 0.51 eV, or 19% of r²SCAN+rVV10's value. RPBE, without dispersion, has the same sign as r²SCAN+rVV10.", "zero_point_term_to_add_eV": {"r²SCAN+rVV10": 0.02}}, {"quantity": "reaction energy to the lowest product found", "definition": "The same equation's energy, to the lowest product of a separate search over sites and conformers, which a learned potential proposed and DFT relaxed. No path to that product was calculated. Its route or site, before it relaxed: with the molecule's Ti brought to a Ru atom bonded to nine Ru, and its Cl to a Ru atom bonded to one O and nine Ru. In it Ti69 is bonded to O68, O65, Cl71, Cl73, Cl72 and Ru61; Cl70 is bonded to Ru53, Ru52 and Ru49.", "eV": {"r²SCAN+rVV10": -2.95, "rev-vdW-DF2": -2.45, "RPBE": -0.47}, "agreement": "The slab's 2 methods with dispersion agree on the sign, and span 0.50 eV, or 17% of r²SCAN+rVV10's value. RPBE, without dispersion, has the same sign as r²SCAN+rVV10."}], "rate_constants": {"about": "log₁₀ of rates in s⁻¹ over one saddle at one site, by harmonic transition-state theory. Each takes its method's energies, and r²SCAN+rVV10's quantum vibrations of the atoms that the zero-point terms cover, with those under 50 cm⁻¹ raised to that. The spread is that of the methods with dispersion. It isn't the whole error, since tunnelling, other paths, anharmonic motion and the other atoms' entropy are left out. None is given where a barrier is too low for the theory, or from a molecule that the method binds by under 3kT. They haven't been checked against measurements, and aren't rates of growth or etching.", "tables": [{"of": "From the path's start over the saddle. The molecule can desorb instead, so this doesn't rank gases by how readily they react.", "rates": [{"celsius": 100, "log10_per_second": {"r²SCAN+rVV10": 8.5, "rev-vdW-DF2": 8.6, "RPBE": 8.5}, "spread_in_decades": 0.1}, {"celsius": 200, "log10_per_second": {"r²SCAN+rVV10": 9.3, "rev-vdW-DF2": 9.4, "RPBE": 9.3}, "spread_in_decades": 0.1}, {"celsius": 300, "log10_per_second": {"r²SCAN+rVV10": 9.9, "rev-vdW-DF2": 10.0, "RPBE": 9.9}, "spread_in_decades": 0.1}, {"celsius": 400, "log10_per_second": {"r²SCAN+rVV10": 10.3, "rev-vdW-DF2": 10.3, "RPBE": 10.3}, "spread_in_decades": 0.0}]}, {"of": "Backwards from the path's end over the saddle.", "rates": [{"celsius": 100, "log10_per_second": {"r²SCAN+rVV10": 10.8, "rev-vdW-DF2": 11.3, "RPBE": null}, "spread_in_decades": 0.5}, {"celsius": 200, "log10_per_second": {"r²SCAN+rVV10": 11.2, "rev-vdW-DF2": 11.5, "RPBE": null}, "spread_in_decades": 0.3}, {"celsius": 300, "log10_per_second": {"r²SCAN+rVV10": 11.4, "rev-vdW-DF2": 11.7, "RPBE": null}, "spread_in_decades": 0.3}, {"celsius": 400, "log10_per_second": {"r²SCAN+rVV10": 11.6, "rev-vdW-DF2": 11.9, "RPBE": null}, "spread_in_decades": 0.3}]}]}, "states": {"about": "All of these are r²SCAN+rVV10's, unless a key names another method. An atom's number is its place in the cell, and a bonded neighbour is any atom within about 1.3 times the sum of the covalent radii, which at a saddle can be a mere contact. Energies count from the surface before the step, with any arriving gas far away. An imaginary wavenumber is from DFT's curvature along a direction that the optimiser's model gave, so its size is a lower limit. Where a molecule has no bound empty level, its LUMO is a state of its box. A d band's centre is taken from 10 eV below the Fermi level to 5 eV above. The dipole is the whole cell's, and is positive where its positive end is on top.", "in_order": [{"state": "the surface before the step", "is": "a minimum", "bonded_neighbours_Å": {"Ru52": "O66 2.00, 9 Ru at 2.54 to 2.86", "Ru53": "O67 2.00, 9 Ru at 2.54 to 2.86"}, "bader_charges_e": {"Ru52": 0.24, "Ru53": 0.24}, "work_function_eV": 5.29, "d_band_centres_from_the_fermi_level_eV": {"Ru52": -1.88, "Ru53": -1.88}, "dipole_e_Å": -0.09}, {"state": "the arriving gas", "is": "a molecule of TiCl₄", "lengths_Å": {"Ti69–Cl71": 2.17}, "bonded_neighbours_Å": {"Ti69": "Cl73 2.17, Cl70 2.17, Cl71 2.17, Cl72 2.17", "Cl71": "Ti69 2.17"}, "bader_charges_e": {"Ti69": 2.03, "Cl71": -0.51}, "homo_lumo_gap_eV": {"r²SCAN+rVV10": 4.07}}, {"state": "the path's start", "is": "a minimum", "energy_eV": -2.84, "lengths_Å": {"Ti69–Cl71": 2.45, "Ti69–Ru52": 3.71, "Cl71–Ru53": 3.52}, "bonded_neighbours_Å": {"Ru52": "O66 2.02, Cl73 2.57, 9 Ru at 2.57 to 2.86", "Ru53": "O67 2.02, 9 Ru at 2.57 to 2.86, Cl73 2.57", "Ti69": "O65 1.87, Cl70 2.21, Cl73 2.42, Cl72 2.44, Cl71 2.45, Ru49 2.63", "Cl71": "Ru54 2.44, Ti69 2.45"}, "bader_charges_e": {"Ru52": 0.35, "Ru53": 0.34, "Ti69": 1.97, "Cl71": -0.56, "sum over the atoms from the gas": -0.22}, "work_function_eV": 5.58, "dipole_e_Å": -0.26, "other_bonds_since_the_reactants": "Ru49–Ti69, Ru52–Cl73, Ru53–Cl73, Ru54–Cl71, Ru64–Cl72 and O65–Ti69 formed"}, {"state": "the saddle", "is": "a saddle", "energy_eV": -2.53, "lengths_Å": {"Ti69–Cl71": 3.91, "Ti69–Ru52": 3.34, "Cl71–Ru53": 3.54}, "imaginary_wavenumber_per_cm": 68, "bonded_neighbours_Å": {"Ru52": "O66 2.02, Cl73 2.54, 9 Ru at 2.57 to 2.86", "Ru53": "O67 2.01, 9 Ru at 2.57 to 2.85, Cl73 2.61", "Ti69": "O65 1.89, Cl70 2.21, Cl72 2.28, Cl73 2.40, Ru49 2.52, Ru64 3.11", "Cl71": "Ru54 2.33"}, "bader_charges_e": {"Ru52": 0.33, "Ru53": 0.35, "Ti69": 1.9, "Cl71": -0.48, "sum over the atoms from the gas": -0.21}, "work_function_eV": 5.53, "dipole_e_Å": -0.24, "other_bonds_since_the_reactants": "Ru49–Ti69, Ru52–Cl73, Ru53–Cl73, Ru54–Cl71, Ru64–Ti69, Ru64–Cl72 and O65–Ti69 formed"}, {"state": "the path's end", "is": "a minimum", "energy_eV": -2.67, "lengths_Å": {"Ti69–Cl71": 4.56, "Ti69–Ru52": 3.33, "Cl71–Ru53": 3.64}, "bonded_neighbours_Å": {"Ru52": "O66 2.02, Cl73 2.53, 9 Ru at 2.57 to 2.84", "Ru53": "O67 2.01, 9 Ru at 2.57 to 2.87, Cl73 2.62", "Ti69": "O65 1.90, Cl70 2.22, Cl72 2.29, Cl73 2.40, Ru49 2.48, Ru64 3.14", "Cl71": "Ru54 2.44, Ru59 2.51, Ru58 2.52"}, "bader_charges_e": {"Ru52": 0.33, "Ru53": 0.34, "Ti69": 1.88, "Cl71": -0.43, "sum over the atoms from the gas": -0.21}, "work_function_eV": 5.37, "dipole_e_Å": -0.14, "other_bonds_since_the_reactants": "Ru49–Ti69, Ru52–Cl73, Ru53–Cl73, Ru54–Cl71, Ru58–Cl71, Ru59–Cl71, Ru64–Ti69, Ru64–Cl72 and 1 more formed"}]}, "structures": {"about": "Positions in Å of the reacting groups and the atoms that hold them, with the vacuum along +z. The slab is periodic in its plane, so two bonded atoms may be printed a cell apart. The minima and saddles are r²SCAN+rVV10's.", "the path's start": "Ru49 -4.05 10.12 12.26; Ru52 -2.68 7.85 12.39; Ru53 -1.39 10.08 12.39; Ru54 -2.72 12.44 12.32; Ru58 0.01 12.56 12.36; Ru59 -6.67 5.41 12.37; Ru64 -5.39 7.81 12.32; O65 -5.39 10.89 13.70; Ti69 -4.14 10.17 14.88; Cl70 -4.78 10.55 16.97; Cl71 -2.85 12.25 14.75; Cl72 -5.29 8.02 14.75; Cl73 -2.06 8.97 14.62", "the saddle": "Ru49 -4.03 10.14 12.27; Ru52 -2.68 7.85 12.42; Ru53 -1.40 10.08 12.38; Ru54 -2.71 12.45 12.29; Ru58 0.01 12.55 12.37; Ru59 -6.67 5.40 12.37; Ru64 -5.42 7.79 12.35; O65 -5.40 10.86 13.71; Ti69 -4.41 9.58 14.69; Cl70 -4.39 10.55 16.68; Cl71 -2.18 12.78 14.53; Cl72 -5.53 7.59 14.82; Cl73 -2.10 8.95 14.62", "the path's end": "Ru49 -4.02 10.14 12.28; Ru52 -2.69 7.84 12.42; Ru53 -1.40 10.07 12.37; Ru54 -2.71 12.46 12.29; Ru58 0.01 12.54 12.40; Ru59 -6.69 5.41 12.40; Ru64 -5.42 7.78 12.35; O65 -5.42 10.85 13.70; Ti69 -4.38 9.61 14.68; Cl70 -4.19 10.79 16.55; Cl71 -1.52 13.14 14.31; Cl72 -5.51 7.63 14.83; Cl73 -2.08 8.92 14.63"}, "notes_on_the_results": {"doubts": ["At the saddle none of the step's own bonds is clearly forming or breaking: each is either well beyond a bond's length or little changed by the unstable mode, in which Cl71 moves most. So it's either a very loose saddle or that of another motion on the way, such as a group's turning. Values that rest on it are this path's, and a better path may lie lower."]}, "run_times": ["search for the step's paths with the learned potential PET-MAD and D3(BJ) (73 atoms): 1,597 s on 16 vCPUs (AMD EPYC).", "first guesses at the step's saddles with the learned potential PET-MAD and D3(BJ) (73 atoms): 213 s on 16 vCPUs (AMD EPYC).", "searches for saddles and their ends with a learned potential, and not DFT, 3 runs (73 atoms): 13 to 104 s each on one shared H100.", "turning groups about their bonds, with no energies: 1 s on 4 vCPUs (AMD EPYC).", "relaxations with a learned potential, and not DFT, 2 runs (73 atoms): 22 to 43 s each on one shared H100.", "checks of the proposed structures with the learned potential PET-MAD and D3(BJ), 2 runs (73 atoms): 21 to 57 s each on 8 vCPUs (AMD EPYC).", "r²SCAN+rVV10 relaxation in our DFT code, with the learned potential PET-MAD choosing the steps, 7 runs (68 to 73 atoms): 139 to 580 s each on 16 vCPUs (AMD EPYC, Intel Xeon).", "r²SCAN+rVV10 single point in our DFT code, with a search for lower electronic states, 10 runs (68 to 73 atoms): 953 to 4,144 s each on 16 vCPUs (AMD EPYC, AMD EPYC 9755, Intel Xeon, Intel Xeon 6975P-C).", "r²SCAN+rVV10 relaxation of a molecule in our DFT code, with the learned potential PET-MAD choosing the steps (5 atoms): 19 s on 8 vCPUs (AMD EPYC).", "r²SCAN+rVV10 single point of a molecule in our DFT code, with a search for lower electronic states (5 atoms): 27 s on 8 vCPUs (AMD EPYC).", "r²SCAN+rVV10 search for saddles and their ends in our DFT code, with the learned potential PET-MAD choosing the steps (73 atoms): 3,335 s on 16 vCPUs (AMD EPYC).", "search for the lowest product with the learned potential PET-MAD and D3(BJ) (73 atoms): 287 s on 16 vCPUs (AMD EPYC).", "rev-vdW-DF2 single point in our DFT code, with a search for lower electronic states, 2 runs (68 to 73 atoms): 278 to 846 s each on 16 vCPUs (AMD EPYC, Intel Xeon).", "RPBE single point in our DFT code, with a search for lower electronic states, 2 runs (68 to 73 atoms): 308 to 481 s each on 16 vCPUs (AMD EPYC, Intel Xeon).", "rev-vdW-DF2 single point of a molecule in our DFT code, with a search for lower electronic states (5 atoms): 17 s on 8 vCPUs (AMD EPYC).", "RPBE single point of a molecule in our DFT code, with a search for lower electronic states (5 atoms): 7 s on 8 vCPUs (AMD EPYC).", "rev-vdW-DF2 single points on 3 structures in our DFT code, with a search for lower electronic states (73 atoms): 1,334 s on 16 vCPUs (Intel Xeon).", "RPBE single points on 3 structures in our DFT code, with a search for lower electronic states (73 atoms): 867 s on 16 vCPUs (AMD EPYC).", "r²SCAN+rVV10 force constants by finite differences in our DFT code, 4 runs (68 to 73 atoms): 353 to 4,254 s each on 16 vCPUs (AMD EPYC, Intel Xeon).", "r²SCAN+rVV10 force constants by finite differences in our DFT code (5 atoms): 121 s on 8 vCPUs (AMD EPYC)."]}